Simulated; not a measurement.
{"series": "SiClOCH(CH3)2* → CH3CH(CH3)O* + SiCl*, on the clean faces of conductors", "what_changes": "the face", "about": "These values are gathered from the members' own records, and the series may have further members that aren't given here. A pair of members is compared in the methods that have both. The methods disagree on it if two put it in opposite orders, each by more than any stated margin, and it's otherwise too close to tell if one is within that margin. Signs are counted likewise. A percentage is null where the mean size is within the margin. Agreement between methods doesn't show that they're right.", "quantities": [{"quantity": "the reaction's energy, in eV", "methods_and_checks": ["Plane-wave PAW DFT. rev-vdW-DF2 made the structures and vibrations, from starts that learned potentials proposed, and r²SCAN+rVV10, optB88-vdW and RPBE are single points on those structures. optB88-vdW is close kin to rev-vdW-DF2, so their agreement shows little, and RPBE has no dispersion, so it binds large fragments too weakly. A star marks what is adsorbed. Each fragment is alone in its cell on a clean face, where a film that grows is crowded and rough. Energies are electronic, with no zero-point energy unless they say so. Against 9 binding energies of H, O and small molecules on Ru, Rh and Ir, derived from measurements, the mean absolute error was 0.33 eV (29% of the mean size) in rev-vdW-DF2, 0.49 (43%) in r²SCAN+rVV10, 0.33 (29%) in optB88-vdW and 0.29 (25%) in RPBE. In rev-vdW-DF2, all of them were too strong. RPBE's error is mostly that of NH₃ and two alkanes, which it binds too weakly or not at all. In rev-vdW-DF2, 7 differences between them of over 0.2 eV (0.61 on average) were 25% off, and 100% had the right sign. So rev-vdW-DF2 missed our pass mark (0.2 eV and 25%, with differences under 50% off and 85% right in sign). Trends between faces are barely tested. No measured case had a halogen, a precursor or a large ligand, or was on Mo or a compound."], "members": [{"member": "C49-TiSi₂(021)", "rev-vdW-DF2": -0.69, "r²SCAN+rVV10": -0.7, "optB88-vdW": -0.59, "RPBE": -0.42}, {"member": "C54-TiSi₂(111)", "rev-vdW-DF2": 0.22, "r²SCAN+rVV10": 0.28, "optB88-vdW": 0.33, "RPBE": 0.51}, {"member": "C54-TiSi₂(131)", "rev-vdW-DF2": 0.03, "r²SCAN+rVV10": 0.11, "optB88-vdW": 0.0, "RPBE": -0.25}, {"member": "Ti₅Si₃(0001)", "note": "SiClOCH(CH3)2* has no spin in r²SCAN+rVV10, which would make the slab a stronger magnet. Its energy includes rev-vdW-DF2's change with spin less the clean slab's, of -0.01 eV. SiClOCH(CH3)2* had the program's warning on its electronic state: unconfirmed state. CH3CH(CH3)O* has no spin in r²SCAN+rVV10, which would make the slab a stronger magnet. Its energy includes rev-vdW-DF2's change with spin less the clean slab's, of -0.03 eV. CH3CH(CH3)O* had the program's warning on its electronic state: unconfirmed state. SiCl* has no spin in r²SCAN+rVV10, which would make the slab a stronger magnet. Its energy includes rev-vdW-DF2's change with spin less the clean slab's, of -0.01 eV. SiCl* had the program's warning on its electronic state: unconfirmed state.", "rev-vdW-DF2": -0.65, "r²SCAN+rVV10": -0.65, "optB88-vdW": -0.59, "RPBE": -0.32}], "agreement": {"margin": 0.05, "all methods but RPBE": {"on_each_member's_sign": {"agree": 3, "disagree": 0, "too_close_to_tell": 1}, "on_each_pair's_order": {"agree": 5, "disagree": 0, "too_close_to_tell": 1}}, "all methods": {"on_each_member's_sign": {"agree": 3, "disagree": 1}, "on_each_pair's_order": {"agree": 5, "disagree": 0, "too_close_to_tell": 1}}, "r²SCAN+rVV10 against rev-vdW-DF2": {"on_each_member's_sign": {"agree": 3, "disagree": 0, "too_close_to_tell": 1}, "on_each_pair's_order": {"agree": 5, "disagree": 0, "too_close_to_tell": 1}, "mean_difference": 0.0325, "mean_absolute_difference_as_percent_of_the_mean_size": 9.4, "mean_absolute_difference_in_changes_between_members_as_percent_of_their_mean_size": 9.7}, "optB88-vdW against rev-vdW-DF2": {"on_each_member's_sign": {"agree": 3, "disagree": 0, "too_close_to_tell": 1}, "on_each_pair's_order": {"agree": 5, "disagree": 0, "too_close_to_tell": 1}, "mean_difference": 0.06, "mean_absolute_difference_as_percent_of_the_mean_size": 18.9, "mean_absolute_difference_in_changes_between_members_as_percent_of_their_mean_size": 13.5}, "RPBE against rev-vdW-DF2": {"on_each_member's_sign": {"agree": 3, "disagree": 0, "too_close_to_tell": 1}, "on_each_pair's_order": {"agree": 5, "disagree": 0, "too_close_to_tell": 1}, "mean_difference": 0.152, "mean_absolute_difference_as_percent_of_the_mean_size": 73.6, "mean_absolute_difference_in_changes_between_members_as_percent_of_their_mean_size": 54.3}}}, {"quantity": "the barrier, as the rise from the reactants to the highest of them, the top and the products, in eV", "methods_and_checks": ["Plane-wave PAW DFT. rev-vdW-DF2 made the structures and vibrations, from starts that learned potentials proposed, and r²SCAN+rVV10, optB88-vdW and RPBE are single points on those structures. optB88-vdW is close kin to rev-vdW-DF2, so their agreement shows little, and RPBE has no dispersion, so it binds large fragments too weakly. A star marks what is adsorbed. Each fragment is alone in its cell on a clean face, where a film that grows is crowded and rough. Energies are electronic, with no zero-point energy unless they say so. Against 15 barriers of small molecules on Ru, Rh, Ir and NiAl, derived from measurements (three are those of functionals that match molecular beams, one of them RPBE), the mean absolute error was 0.41 eV (46% of the mean size) in rev-vdW-DF2, 0.50 (55%) in r²SCAN+rVV10, 0.35 (39%) in optB88-vdW and 0.16 (18%) in RPBE. On average rev-vdW-DF2 put the 7 from the gas 0.56 eV (77%) too low, the 5 splittings on the surface 0.29 eV (31%) too low and the 3 recombinations 0.28 eV (22%) too high. In rev-vdW-DF2, 29 differences between them of over 0.2 eV (0.87 on average) were 58% off, and 86% had the right sign. So rev-vdW-DF2 missed our pass mark (0.2 eV and 25%, with differences under 50% off and 85% right in sign). RPBE met it. Trends between faces are barely tested. No measured case had a halogen, a precursor or a large ligand, or was on Mo or a silicide."], "members": [{"member": "C49-TiSi₂(021)", "rev-vdW-DF2": 0.39, "r²SCAN+rVV10": 0.47, "optB88-vdW": 0.44, "RPBE": 0.63}, {"member": "C54-TiSi₂(111)", "rev-vdW-DF2": 0.63, "r²SCAN+rVV10": 0.77, "optB88-vdW": 0.71, "RPBE": 1.08}, {"member": "C54-TiSi₂(131)", "rev-vdW-DF2": 0.42, "r²SCAN+rVV10": 0.52, "optB88-vdW": 0.41, "RPBE": 0.38}, {"member": "Ti₅Si₃(0001)", "note": "SiClOCH(CH3)2* has no spin in r²SCAN+rVV10, which would make the slab a stronger magnet. Its energy includes rev-vdW-DF2's change with spin less the clean slab's, of -0.01 eV. SiClOCH(CH3)2* had the program's warning on its electronic state: unconfirmed state. CH3CH(CH3)O* has no spin in r²SCAN+rVV10, which would make the slab a stronger magnet. Its energy includes rev-vdW-DF2's change with spin less the clean slab's, of -0.03 eV. CH3CH(CH3)O* had the program's warning on its electronic state: unconfirmed state. SiCl* has no spin in r²SCAN+rVV10, which would make the slab a stronger magnet. Its energy includes rev-vdW-DF2's change with spin less the clean slab's, of -0.01 eV. SiCl* had the program's warning on its electronic state: unconfirmed state. The top has no spin in r²SCAN+rVV10, which would make the slab a stronger magnet. Its energy includes rev-vdW-DF2's change with spin less the clean slab's, of -0.01 eV. The top had the program's warning on its electronic state: unconfirmed state. ", "rev-vdW-DF2": 0.58, "r²SCAN+rVV10": 0.71, "optB88-vdW": 0.59, "RPBE": 0.49}], "agreement": {"margin": 0.05, "all methods but RPBE": {"on_each_member's_sign": {"agree": 4, "disagree": 0}, "on_each_pair's_order": {"agree": 4, "disagree": 0, "too_close_to_tell": 2}}, "all methods": {"on_each_member's_sign": {"agree": 4, "disagree": 0}, "on_each_pair's_order": {"agree": 3, "disagree": 1, "too_close_to_tell": 2}}, "r²SCAN+rVV10 against rev-vdW-DF2": {"on_each_member's_sign": {"agree": 4, "disagree": 0}, "on_each_pair's_order": {"agree": 4, "disagree": 0, "too_close_to_tell": 2}, "mean_difference": 0.113, "mean_absolute_difference_as_percent_of_the_mean_size": 22.3, "mean_absolute_difference_in_changes_between_members_as_percent_of_their_mean_size": 23.9}, "optB88-vdW against rev-vdW-DF2": {"on_each_member's_sign": {"agree": 4, "disagree": 0}, "on_each_pair's_order": {"agree": 4, "disagree": 0, "too_close_to_tell": 2}, "mean_difference": 0.0325, "mean_absolute_difference_as_percent_of_the_mean_size": 7.4, "mean_absolute_difference_in_changes_between_members_as_percent_of_their_mean_size": 35.2}, "RPBE against rev-vdW-DF2": {"on_each_member's_sign": {"agree": 4, "disagree": 0}, "on_each_pair's_order": {"agree": 3, "disagree": 1, "too_close_to_tell": 2}, "mean_difference": 0.14, "mean_absolute_difference_as_percent_of_the_mean_size": 40.6, "mean_absolute_difference_in_changes_between_members_as_percent_of_their_mean_size": 215.9}}}]}